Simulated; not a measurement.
{"formula": "Be5Te3Se2", "space_group": "I-4m2", "property": "orbital make-up of the electronic states", "method": {"name": "r²SCAN, with Löwdin's projections of the states", "program": "our DFT code", "known_error": "In our tests on 61 crystals, our DFT code and VASP agreed within 0.05 eV on a centre and 1 point on a share nine times in ten, but another choice of orbitals often changes a share by 10 to 60% of itself, and typically moves a centre by 0.1 eV, or by 0.3 for an early metal's d and 0.7 for a metal's p."}, "notes": ["Our DFT code projects the states on free atoms' orbitals, made orthogonal by Löwdin's method, and our own script averages over energy, so counts and shares are approximate.", "A shell's centre is the mean energy of the middle 80% of its filled states, over all its element's atoms, and its marks are the means around their 10% and 90% points. Its count includes its share of the bonds, so a formally empty shell has one too.", "Energies are from the valence-band top, and states are counted down to −17 eV. A shell may have gaps between its marks, so its centre is a mean and needn't be a level. Weight in a distant band can pull a mark far out, and the centre too.", "The shares of the highest filled and the lowest empty state are means over any states that are degenerate with them. Those within 0.3 eV can differ, since a flatter band nearby can outweigh that state.", "These states are calculated without spin–orbit coupling, which would split Se 4p and Te 5p.", "The remaining notes are on the crystal's structure and ground state.", "The gap in r²SCAN is typically 20 to 30% too narrow, by our tests.", "With spin–orbit coupling a gap in r²SCAN is usually too narrow, so it needn't be nearer the real one than the gap without."], "caution": "Some of these results are doubtful; see the notes after them.", "values": {"filled_shells": {"Te 5s": {"electrons_per_atom": 1.4, "centre_eV": -11.19, "lower_mark_eV": -11.9, "upper_mark_eV": -8.8}, "Te 5p": {"electrons_per_atom": 4.1, "centre_eV": -2.77, "lower_mark_eV": -5.1, "upper_mark_eV": -0.9}, "Se 4p": {"electrons_per_atom": 4.3, "centre_eV": -3.42, "lower_mark_eV": -5.4, "upper_mark_eV": -1.6}}, "shares_within_0.3_eV_of_the_valence_band_top_percent": {"Te 5p": 73, "Se 4p": 11, "the rest": 16}, "shares_within_0.3_eV_of_the_conduction_band_bottom_percent": {"Te 5s": 8, "Te 5p": 1, "Se 4p": 1, "the rest": 90}, "shares_of_the_highest_filled_state_percent": {"Te 5p": 75, "Se 4p": 12, "the rest": 13}, "shares_of_the_lowest_empty_state_percent": {"Te 5s": 6, "Se 4p": 1, "the rest": 93}}, "structure": {"cell": {"a": 3.871, "c": 27.198}, "sites": [["Be", "2a", 0, 0, 0], ["Be", "4e", 0, 0, 0.1968], ["Be", "4e", 0, 0, 0.4098], ["Te", "2c", 0, 0.5, 0.25], ["Te", "4f", 0, 0.5, 0.6437], ["Se", "4f", 0, 0.5, 0.0451]], "relaxed_in": "r²SCAN", "starting_structure": "a calculated one, made by putting other elements into a structure from the Materials Project or the Crystallography Open Database and relaxing it with the learned potential PET-OMat"}, "ground_state": {"method": "r²SCAN", "program": "our DFT code", "energy_above_hull_meV_per_atom": 34, "magnetic_order": "none"}, "notes_on_the_results": {"notes": ["The rest of the states lies in shells that aren't named, such as most elements' outer s, or in no orbital, as between the atoms. At the conduction-band bottom it is so large that the named shells are a poor description."]}, "run_times": {"this_property": ["Our DFT code, r²SCAN single point with density of states (10 atoms, 7×7×7 k-mesh, 15×15×15 k-mesh for the density of states): 38 s on 16 vCPUs (AMD EPYC)."]}}